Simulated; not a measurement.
{"formula": "U2Co3Si", "space_group": "P6_3/mmc", "property": "vacancy", "of": {"defect": "Si vacancy", "charge": 0}, "method": {"name": "r²SCAN supercell, relaxed in a fixed cell", "program": "dft", "known_error": "In 25 pure metals the vacancy's energy was 0.3 eV from the measured one on average and up to 1.1 eV off; no alloy or metallic compound was checked, and of magnetic compounds only two oxides, whose O vacancies were 0.3 and 0.9 eV too high."}, "notes": ["It is in an antiferromagnetic supercell of 96 atoms that repeats every 10.3 Å.", "In the compound the chemical potential of Si is at most its element's, and wherever it is lower, the vacancy costs less by as much.", "The values leave out spin–orbit coupling.", "The remaining notes are on the crystal's structure and ground state.", "A partly filled 5f shell has several states in r²SCAN, and a calculation can end in one that is up to 0.1 eV per atom above the lowest, with another gap and another ranking of the magnetic orders. In our tests, r²SCAN's volumes for metals with moments on uranium ran from 4% too small to 7% too large.", "DFT can miss strong correlation in the 5f bands of uranium, so the real states at the Fermi level may be quite different.", "r²SCAN can give a metal moments that are too large, or that the real one lacks, and can choose the wrong order."], "caution": "Some of these results are doubtful; see the notes after them.", "values": {"formation_energy_with_its_atom_put_in_its_element_eV": 3.99, "the_same_with_no_atom_moved_eV": 4.14, "element_as": "Si (space group Fd-3m)", "change_of_net_moment_muB": 0.0}, "structure": {"cell": {"a": 5.134, "c": 7.396}, "sites": [["U", "4f", "1/3", "2/3", 0.0737], ["Co", "6h", 0.8323, 0.6646, 0.25], ["Si", "2a", 0, 0, 0]], "relaxed_in": "r²SCAN", "starting_structure": "a calculated one from the Materials Project"}, "ground_state": {"method": "r²SCAN", "program": "dft", "energy_above_hull_meV_per_atom": 0, "magnetic_order": "antiferromagnetic"}, "notes_on_the_results": {"notes": ["Relaxing moves the nearest atoms: 6 Co by 0.01 Å outwards.", "A learned potential (PET-OMat) gave DFT its first guess, and found no other low minimum by pushing the atoms around this vacancy.", "The supercell may have ended in another state of the 5f electrons than the perfect crystal, which would shift this energy.", "The remaining notes are on the crystal's structure and ground state.", "The ground state's moments on uranium are the spins alone, without the orbital moments that spin–orbit coupling brings. The real moments on uranium, and their order, may be quite different, and in many such metals they vanish.", "Against the structure on which the magnetic orders were first compared, the lowest one's relaxation strains the crystal by up to 1.0% and shifts atoms by up to 0.07 Å."]}, "run_times": {"this_property": ["The learned potential PET-OMat, relaxations of a supercell with a vacancy (95 atoms, 1 defect position): 60 s on 16 vCPUs (AMD EPYC).", "r²SCAN relaxation in a fixed cell, 2 runs (18 k-points, spin-polarised): 4.7 min (96 atoms, 4 steps) and 10 min (95 atoms, 5 steps) on 16 vCPUs.", "r²SCAN single point, 2 runs (12 atoms, spin-polarised): 29 s (144 k-points) and 2.9 min (1,152 k-points) on 4 vCPUs.", "r²SCAN single point, 2 runs (95 atoms, spin-polarised): 3.6 min (18 k-points) and 26 min (144 k-points) on 16 vCPUs.", "Together these used 12 vCPU-hours.", "Its runs, timed or not, include those on the perfect crystal, but not any shared ones behind its element's energy."]}}